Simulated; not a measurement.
{"defect": "a vacancy of O", "place": "0.1 Å into the orthorhombic HfO₂ from interface 2, orthorhombic HfO₂(100) over amorphous Al₂O₃", "stack": "orthorhombic HfO₂(100) on amorphous Al₂O₃", "series": ["the O vacancy in a stack of orthorhombic HfO₂(100) on amorphous Al₂O₃, by its depth at interface 2, orthorhombic HfO₂(100) over amorphous Al₂O₃"], "model": "The clean cell has 285 atoms and is 11.3 × 11.3 Å in the plane. It repeats 13 Å of orthorhombic HfO₂ and 11 Å of amorphous Al₂O₃, with no vacuum. The periodic stack has 13 Å of orthorhombic HfO₂(100), at its own lattice, and 11 Å of amorphous Al₂O₃, with two abrupt interfaces and no hydrogen. The crystal's longest axis is normal to the interfaces, so it is polarised along them, and not across them. The glass was melted and quenched between the crystal's faces, with springs to keep the crystal whole, on the learned potential NEP89, and then annealed on the learned potential PET-MAD, while a restraint kept the layers from polarising along the normal. This one was chosen from 8 that r²SCAN relaxed, by their energies, gaps, built-in fields and odd coordinations. r²SCAN aged it by keeping whichever of 280 local disturbances lowered it, and relaxed its atoms and its period. It is one model of many possible local structures.", "method": "Plane-wave PAW DFT in our DFT code, with waves that fade out about a cutoff of 510 eV and end at 561, the one k-point (¼, ¼, ¼) and 0.01 eV of Gaussian smearing. The meta-GGA r²SCAN and the screened hybrid HSE06 each relaxed all the atoms, at a fixed lattice. The learned potential PET-MAD, which knows no charge, relaxed 42 starts near this site and proposed 12 forms. Rough neutral single points, and then the relaxed states' orbitals, suggested which charges could be stable with the Fermi level between about 0.0 and 6.2 eV on HSE06's scale below. No charge past ±4 was tried, nor past ±2 in a cell that differs from the clean one only by an O atom or an added H. r²SCAN relaxed the likeliest forms, and some that were built by rule, with the charge +2, +1, 0, −1 or −2. In each charge that it held, it also relaxed any new form among the lowest two that another learned potential found from those forms and 32 or more distortions. That search had two rounds, whose starts and forms are counted together, repeats included. The second had more and other distortions, and handed up to twice as many forms to r²SCAN. HSE06 relaxed the lowest of them and further starts, with the charge +2, +1, 0, −1 or −2. Each charge's lowest state was then solved again, in every functional, with a free spin and a search for lower electronic states. A charge counts only if it stays at the defect. Its periodic images are removed by this study's own solution of Komsa and Pasquarello's model, with a Gaussian charge and a fitted dipole between layers of calculated permittivity, lined up at the far atoms. As a check, HSE06 relaxed each state again in a cell of twice the area, without that search. A layer's band edges are calculated apart, in the same functional on a k-mesh, and lined up by the potential at its inner atoms. They are the bulk material's, and lack a thin layer's confinement, though a monolayer's are those of the lone sheet. A crystal's have r²SCAN's shift from spin–orbit coupling, which nothing else has, and a glass's lie in the tails of its bands. No energy has vibrations or temperature.", "known_errors": "Against 10 measured levels of dangling bonds at Si and SiC under SiO₂, HSE06 was 0.58 eV off on average (28% of the gap). That failed our check, as it did no better between like cases than predicting no change. On Si its +1/0 levels were on average 0.31 eV too low (28%), and its 0/−1 levels 0.13 eV too high (12%). On SiC those of a C adatom over a second-layer C, which may not be the measured centre, were 2.01 eV too high (62%). Against 46 measured levels of main-group defects in bulk crystals, placed in the middle of such stacks' channels, HSE06 gave a value for 43, and was 0.13 eV off on average (7% of the gap). That missed our marks, but beat predicting no change between like cases. Against 24 measured levels of transition metals placed likewise, HSE06 was 0.18 eV off on average (13% of the gap). That passed our check. Against 9 measured levels in insulators, which are less surely assigned, HSE06 gave a value for 7, and was 0.54 eV off on average (8% of the insulator's calculated gap), mostly too low. That missed our marks, but beat predicting no change between like cases. Against 36 measured valence offsets at insulators, HSE06 was 0.73 eV off on average (36% of their size), mostly too low. That missed our marks, but beat predicting no change between like cases. HSE06's isotropic hyperfine couplings were a median of 22% from 9 measured ones. That missed our marks, but beat predicting no change between like cases. This stack's HSE06 barrier for electrons from orthorhombic HfO₂ into amorphous Al₂O₃, as a mean over its interfaces, is 0.45 eV (164%) under the difference of their measured barriers on Si, and has the opposite sign, so which side's band edge is the higher is probably wrong here. A 4×4 k-mesh moved r²SCAN's formation energies of seven defects by up to 0.03 eV (about 1%) in a stack on Si that is 12 Å wide, and a Si vacancy's by 0.18 eV (about 5%) in one of 11 Å. The search for forms had one round unless the method says two, and it can miss a lower one, above all in a glass. After one round, a harder search put some charge over 0.1 eV lower in r²SCAN in 18 of 70 random defects, by 0.55 eV on average (19% of those formation energies) and up to 1.3. After two, a third round did so in 8 of 50 others, by 0.47 eV on average (23% of those formation energies) and up to 1.0. A state with fewer than two unpaired electrons had our DFT code's light search for lower electronic states, and its standard one lowered none of 180 such states. In 139 defects, VASP's r²SCAN levels on the same structures differed by 0.02 eV on average (0.8% of the first layer's HSE06 gap).", "notes": ["In HSE06 these atoms have left their sites in the clean stack, by up to 1.7 Å: in charge −2, O209. The energies and levels of such a charge include that rearrangement.", "In charge −2 the atoms ended in different forms in HSE06 and r²SCAN, so part of their difference is one of structure.", "In HSE06 the valence band of amorphous Al₂O₃ reaches into the gap of orthorhombic HfO₂, to 0.49 eV, so a level or a Fermi level under that lies in that band.", "In HSE06 the conduction band of amorphous Al₂O₃ reaches into the gap of orthorhombic HfO₂, to 5.93 eV, so a level or a Fermi level over that lies in that band."], "conventions": "Edges, levels and orbitals count from each functional's own valence edge of orthorhombic HfO₂, where that layer comes nearest to the defect. A formation energy has the Fermi level there, and exchanges atoms with O₂ molecules. Atoms keep their numbers in the clean stack. The near atoms' places count from the defect's centre, with z across the layers. Each is at its periodic image nearest that, so a bond may cross the cell's edge. An IAO charge is an atom's charge in our DFT code's intrinsic atomic orbitals. A distortion includes any shift of whole layers against each other, which so small a cell can exaggerate.", "the_site_in_the_clean_stack_in_HSE06": {"atoms": [{"atom": "O142", "bonds_angstrom": ["Al 1.762", "Hf 2.114", "Hf 2.121"], "bond_angles_degrees": [110.4, 116.1, 131.9], "iao_charge": -0.83}], "distances_between_its_neighbours_angstrom": [3.3, 3.48, 3.54]}, "band_edges_eV": {"HSE06": {"orthorhombic HfO₂": {"valence": 0.0, "conduction": 6.03}, "amorphous Al₂O₃": {"valence": 0.49, "conduction": 5.93}}, "HISS": {"orthorhombic HfO₂": {"valence": 0.0, "conduction": 6.91}, "amorphous Al₂O₃": {"valence": 0.49, "conduction": 7.0}}, "TASK": {"orthorhombic HfO₂": {"valence": 0.0, "conduction": 5.81}, "amorphous Al₂O₃": {"valence": 0.59, "conduction": 6.7}}, "r²SCAN": {"orthorhombic HfO₂": {"valence": 0.0, "conduction": 4.89}, "amorphous Al₂O₃": {"valence": 0.54, "conduction": 4.92}}, "G₀W₀ from HSE06, in the bulk crystal, on HSE06's scale, with no like correction to the defect's levels": {"known_error": "G₀W₀'s edges aren't shown to be better than the hybrids'. It has no vertex terms or vibrations, its gap of Si is 1.41 eV, or 26% over the 1.12 measured at room temperature, and a start from r²SCAN made seven crystals' gaps 6 to 15% narrower.", "orthorhombic HfO₂": {"valence": -0.82, "conduction": 6.08}}}, "lowest held charges as the Fermi level rises through the gap of orthorhombic HfO₂": {"HSE06": ["+2", "0", "−2"], "HISS": ["+2", "0", "−2"], "TASK": ["+2", "0", "−2"], "r²SCAN": ["+2", "0", "−2"]}, "charge_transition_levels": [{"charges": "+2/+1", "eV": {"HSE06": 4.63, "HISS": 5.33, "TASK": 4.24, "r²SCAN": 3.78}, "against orthorhombic HfO₂": {"in the gap": ["HSE06", "HISS", "TASK", "r²SCAN"]}, "in_HSE06": {"both_charges_can_be_the_lowest": false, "mass_weighted_distortion_angstrom_root_u": 5.4, "note": "The two charges differ in their bonds, so the distortion and any relaxation energy include that rebonding, which may have a barrier.", "from the edges of orthorhombic HfO₂, eV": {"over_valence": 4.63, "under_conduction": 1.41}, "from the edges of amorphous Al₂O₃, eV": {"over_valence": 4.13, "under_conduction": 1.31}, "at the fixed atoms of charge +1": {"vertical_level_eV": 2.61, "relaxation_energy_eV": 2.02}, "eV in a cell of twice the area": 4.62}}, {"charges": "+2/0", "eV": {"HSE06": 4.26, "HISS": 5.0, "TASK": 3.77, "r²SCAN": 3.46}, "against orthorhombic HfO₂": {"in the gap": ["HSE06", "HISS", "TASK", "r²SCAN"]}, "in_HSE06": {"both_charges_can_be_the_lowest": true, "mass_weighted_distortion_angstrom_root_u": 11.7, "note": "The two charges differ in their bonds, so the distortion and any relaxation energy include that rebonding, which may have a barrier.", "from the edges of orthorhombic HfO₂, eV": {"over_valence": 4.26, "under_conduction": 1.77}, "from the edges of amorphous Al₂O₃, eV": {"over_valence": 3.76, "under_conduction": 1.67}, "eV in a cell of twice the area": 4.25}}, {"charges": "+1/0", "eV": {"HSE06": 3.89, "HISS": 4.67, "TASK": 3.29, "r²SCAN": 3.15}, "against orthorhombic HfO₂": {"in the gap": ["HSE06", "HISS", "TASK", "r²SCAN"]}, "in_HSE06": {"both_charges_can_be_the_lowest": false, "mass_weighted_distortion_angstrom_root_u": 7.9, "note": "The two charges differ in their bonds, so the distortion and any relaxation energy include that rebonding, which may have a barrier.", "from the edges of orthorhombic HfO₂, eV": {"over_valence": 3.89, "under_conduction": 2.14}, "from the edges of amorphous Al₂O₃, eV": {"over_valence": 3.4, "under_conduction": 2.04}, "at the fixed atoms of charge +1": {"vertical_level_eV": 5.6, "relaxation_energy_eV": 1.71}, "at the fixed atoms of charge 0": {"vertical_level_eV": 2.26, "relaxation_energy_eV": 1.63}, "eV in a cell of twice the area": 3.87}}, {"charges": "0/−1", "eV": {"HSE06": 5.54, "HISS": 6.3, "TASK": 5.26, "r²SCAN": 4.68}, "against orthorhombic HfO₂": {"in the gap": ["HSE06", "HISS", "TASK", "r²SCAN"]}, "in_HSE06": {"both_charges_can_be_the_lowest": false, "mass_weighted_distortion_angstrom_root_u": 4.5, "from the edges of orthorhombic HfO₂, eV": {"over_valence": 5.54, "under_conduction": 0.49}, "from the edges of amorphous Al₂O₃, eV": {"over_valence": 5.04, "under_conduction": 0.4}, "at the fixed atoms of charge −1": {"vertical_level_eV": 4.44, "relaxation_energy_eV": 1.1}, "eV in a cell of twice the area": 5.53}}, {"charges": "0/−2", "eV": {"HSE06": 5.44, "HISS": 6.2, "TASK": 5.22, "r²SCAN": 4.62}, "against orthorhombic HfO₂": {"in the gap": ["HSE06", "HISS", "TASK", "r²SCAN"]}, "in_HSE06": {"both_charges_can_be_the_lowest": true, "mass_weighted_distortion_angstrom_root_u": 11.4, "note": "The two charges differ in their bonds, so the distortion and any relaxation energy include that rebonding, which may have a barrier.", "from the edges of orthorhombic HfO₂, eV": {"over_valence": 5.44, "under_conduction": 0.59}, "from the edges of amorphous Al₂O₃, eV": {"over_valence": 4.95, "under_conduction": 0.49}, "eV in a cell of twice the area": 5.49}}, {"charges": "−1/−2", "eV": {"HSE06": 5.34, "HISS": 6.09, "TASK": 5.18, "r²SCAN": 4.56}, "against orthorhombic HfO₂": {"in the gap": ["HSE06", "HISS", "TASK", "r²SCAN"]}, "in_HSE06": {"both_charges_can_be_the_lowest": false, "mass_weighted_distortion_angstrom_root_u": 12.1, "note": "The two charges differ in their bonds, so the distortion and any relaxation energy include that rebonding, which may have a barrier.", "from the edges of orthorhombic HfO₂, eV": {"over_valence": 5.34, "under_conduction": 0.69}, "from the edges of amorphous Al₂O₃, eV": {"over_valence": 4.85, "under_conduction": 0.59}, "at the fixed atoms of charge −1": {"vertical_level_eV": 6.07}, "at the fixed atoms of charge −2": {"vertical_level_eV": 4.34, "relaxation_energy_eV": 1.01}, "eV in a cell of twice the area": 5.45}}], "U = E(q+1) + E(q−1) − 2E(q), in eV, by q": {"+1": {"HSE06": -0.73, "HISS": -0.66, "TASK": -0.94, "r²SCAN": -0.63}, "0": {"HSE06": 1.64, "HISS": 1.63, "TASK": 1.96, "r²SCAN": 1.54}, "−1": {"HSE06": -0.19, "HISS": -0.2, "TASK": -0.08, "r²SCAN": -0.12}}, "charge_states": [{"charge": "+2", "formation_energy_eV": {"HSE06": -2.16, "HISS": -3.14, "r²SCAN": -0.25}, "in_HSE06": {"net_spin_moment_mu_B": 0, "atoms": [{"atom": "Al182", "bonds_angstrom": {"O225": 1.719, "O209": 1.764, "O239": 1.798, "O273": 1.812}, "bond_angles_degrees": [86.5, 95.8, 97.7, 108.1, 134.9, 140.9], "iao_charge": 1.32, "iao_charge_in_the_clean_stack": 1.31}, {"atom": "Hf2", "bonds_angstrom": {"O124": 1.946, "O117": 1.979, "O280": 2.057, "O148": 2.176, "O109": 2.357, "O132": 2.424}, "iao_charge": 1.64, "iao_charge_in_the_clean_stack": 1.68}, {"atom": "Hf9", "bonds_angstrom": {"O273": 2.022, "O117": 2.05, "O144": 2.051, "O121": 2.066, "O93": 2.085, "O103": 2.143}, "iao_charge": 1.55, "iao_charge_in_the_clean_stack": 1.57}, {"atom": "Hf18", "bonds_angstrom": {"O91": 2.017, "O84": 2.036, "O78": 2.091, "O103": 2.104, "O53": 2.115, "O67": 2.235, "O127": 2.754}, "iao_charge": 1.56, "iao_charge_in_the_clean_stack": 1.55}, {"atom": "O117", "bonds_angstrom": {"Hf2": 1.979, "Hf9": 2.05, "Hf13": 2.512}, "bond_angles_degrees": [97.2, 107.3, 144.4], "iao_charge": -0.78, "iao_charge_in_the_clean_stack": -0.8}, {"atom": "Al168", "bonds_angstrom": {"O279": 1.742, "O208": 1.764, "O150": 1.776, "O285": 1.789}, "bond_angles_degrees": [87.6, 107.0, 107.3, 110.9, 116.9, 126.4], "iao_charge": 1.33, "iao_charge_in_the_clean_stack": 1.3}, {"atom": "O276", "bonds_angstrom": {"Al164": 1.806, "Al166": 1.919, "Al156": 1.963, "Hf5": 2.397}, "bond_angles_degrees": [92.7, 92.8, 98.1, 98.5, 120.7, 141.6], "iao_charge": -0.87, "iao_charge_in_the_clean_stack": -0.88}, {"atom": "Al176", "bonds_angstrom": {"O148": 1.749, "O256": 1.759, "O259": 1.767, "O239": 1.799}, "bond_angles_degrees": [98.9, 103.2, 104.0, 108.9, 110.3, 128.7], "iao_charge": 1.32, "iao_charge_in_the_clean_stack": 1.31}], "distances_across_the_defect_angstrom": {"Al182–Hf9": 3.51, "Hf2–Hf9": 3.84, "Al182–Hf2": 4.17}, "new_bonds_angstrom": {"Hf5–O276": 2.4, "Hf18–O127": 2.75, "Al182–O273": 1.81}, "broken_bonds_angstrom": {"Hf18–O117": 3.03, "Al168–O276": 2.76, "Al176–O279": 2.48, "Al186–O273": 3.19}, "largest_move_of_a_host_atom_angstrom": {"within 5 Å": 1.07, "beyond": 0.49}, "included_correction_for_periodic_images_eV": 0.25, "near_atoms_angstrom": {"O273": [-1.68, 0.46, 0.17], "O117": [0.54, -0.41, 1.73], "Al182": [-1.19, 0.82, -1.53], "Hf9": [-1.35, -1.13, 1.38], "Hf2": [2.18, 0.27, 0.86], "O239": [0.38, 0.93, -2.41], "O259": [0.81, -1.77, -1.85], "O144": [-0.86, -2.55, -0.02], "O280": [1.78, 2.09, -0.01], "O209": [-1.72, -0.72, -2.21], "Al176": [1.67, -0.32, -2.38], "Al173": [-0.89, -2.2, -1.75], "O126": [-0.6, 2.49, 1.73], "O148": [2.87, 0.13, -1.2], "O225": [-1.75, 2.42, -1.24], "Hf4": [-2.39, 2.34, 0.94], "O93": [-1.8, 0.12, 2.98], "O132": [2.92, -1.91, 0.1], "O109": [1.67, 1.76, 2.62], "Hf13": [-0.06, 1.19, 3.56], "O103": [-0.63, -2.69, 2.67], "O121": [-3.03, -2.2, 1.93], "O124": [3.77, 0.3, 1.99], "O91": [2.62, -2.04, 2.99], "Al166": [4.22, -1.2, -1.13], "O256": [1.89, -0.74, -4.07], "O279": [3.31, -2.18, -2.4], "Hf18": [0.92, -2.33, 4.04], "O78": [0.34, -0.46, 4.77], "O127": [1.42, -4.37, 2.26], "Al164": [-4.22, -2.52, -2.0], "Hf5": [-4.81, -2.32, 1.01], "O67": [-0.88, -2.7, 5.31], "O276": [5.46, -2.66, -1.15], "Al168": [4.25, -3.04, -3.6], "O84": [1.0, -4.25, 4.71], "O53": [2.15, -1.97, 5.72], "O285": [3.34, -3.99, -4.81], "O150": [5.2, -1.83, -4.48], "O208": [4.84, -4.57, -2.96], "Al156": [5.52, -4.62, -1.17]}}, "change of HSE06's formation energy in a cell of twice the area, eV": 0.03, "higher_forms_without_the_electronic_search": {"HSE06": [{"eV_higher": 0.18, "net_spin_moment_mu_B": 0, "new_bonds_angstrom": {"Hf18–O127": 2.68, "Al182–O229": 1.84, "Al191–O245": 2.05}, "broken_bonds_angstrom": {"Hf18–O117": 3.39}}], "r²SCAN": [{"eV_higher": 0.17, "net_spin_moment_mu_B": 0, "new_bonds_angstrom": {"Hf18–O127": 2.7, "Al182–O229": 1.84, "Al191–O245": 2.05}, "broken_bonds_angstrom": {"Hf18–O117": 3.39}}]}}, {"charge": "+1", "formation_energy_eV": {"HSE06": 2.47, "HISS": 2.19, "r²SCAN": 3.53}, "in_HSE06": {"net_spin_moment_mu_B": 1, "atoms": [{"atom": "Al182", "bonds_angstrom": {"O225": 1.753, "O209": 1.803, "O239": 1.844, "O273": 1.878}, "bond_angles_degrees": [84.1, 93.4, 94.5, 102.9, 125.6, 163.4], "iao_charge": 1.09, "iao_charge_in_the_clean_stack": 1.31}, {"atom": "Hf2", "bonds_angstrom": {"O124": 1.978, "O280": 2.037, "O117": 2.075, "O148": 2.202, "O109": 2.352, "O132": 2.498}, "iao_charge": 1.56, "iao_charge_in_the_clean_stack": 1.68}, {"atom": "Hf9", "bonds_angstrom": {"O273": 2.008, "O144": 2.06, "O117": 2.069, "O121": 2.091, "O93": 2.119, "O103": 2.174}, "iao_charge": 1.5, "iao_charge_in_the_clean_stack": 1.57}, {"atom": "Al168", "bonds_angstrom": {"O279": 1.735, "O208": 1.763, "O150": 1.775, "O285": 1.795}, "bond_angles_degrees": [87.5, 106.9, 107.3, 111.0, 117.2, 126.3], "iao_charge": 1.33, "iao_charge_in_the_clean_stack": 1.3}, {"atom": "O276", "bonds_angstrom": {"Al164": 1.808, "Al166": 1.931, "Al156": 1.955, "Hf5": 2.419}, "bond_angles_degrees": [92.3, 92.5, 97.9, 98.0, 120.9, 142.2], "iao_charge": -0.87, "iao_charge_in_the_clean_stack": -0.88}, {"atom": "Al176", "bonds_angstrom": {"O148": 1.758, "O259": 1.778, "O256": 1.781, "O239": 1.787}, "bond_angles_degrees": [95.4, 102.1, 107.1, 109.9, 114.0, 126.2], "iao_charge": 1.28, "iao_charge_in_the_clean_stack": 1.31}, {"atom": "O279", "bonds_angstrom": {"Al168": 1.735, "Al199": 1.795, "Al166": 1.857}, "bond_angles_degrees": [100.7, 118.6, 122.8], "iao_charge": -0.89, "iao_charge_in_the_clean_stack": -0.88}, {"atom": "Al186", "bonds_angstrom": {"O281": 1.749, "O275": 1.749, "O213": 1.773, "O135": 1.795}, "bond_angles_degrees": [88.9, 91.6, 96.6, 110.7, 113.1, 135.5], "iao_charge": 1.29, "iao_charge_in_the_clean_stack": 1.24}], "distances_across_the_defect_angstrom": {"Al182–Hf9": 3.24, "Hf2–Hf9": 3.64, "Al182–Hf2": 3.7}, "new_bonds_angstrom": {"Hf5–O276": 2.42, "Al182–O273": 1.88}, "broken_bonds_angstrom": {"Al168–O276": 2.74, "Al176–O279": 2.5, "Al186–O273": 2.94}, "largest_move_of_a_host_atom_angstrom": {"within 5 Å": 0.76, "beyond": 0.47}, "hirshfeld_spins": {"Hf2": 0.23, "Al182": 0.22, "Hf9": 0.12, "O273": 0.06}, "hyperfine_couplings_MHz": [{"atom": "Al182", "isotope": "Al-27", "isotropic": 207.8, "principal_values": [191.3, 192.0, 240.2]}, {"atom": "Hf2", "isotope": "Hf-177", "isotropic": 106.5, "principal_values": [92.6, 95.6, 131.3]}, {"atom": "O273", "isotope": "O-17", "isotropic": -47.3, "principal_values": [-65.2, -38.4, -38.2]}, {"atom": "O239", "isotope": "O-17", "isotropic": -52.3, "principal_values": [-62.8, -47.1, -46.9]}], "localised_orbitals": [{"eV": 3.18, "spin": "up", "filling": 1.0, "share_on_the_near_atoms": 0.91, "largest_shares": {"Al182": 0.24, "Hf2": 0.17, "O273": 0.09, "O117": 0.07}}, {"eV": 5.33, "spin": "down", "filling": 0.0, "share_on_the_near_atoms": 0.82, "largest_shares": {"Al182": 0.17, "Hf2": 0.17, "Hf9": 0.1, "O273": 0.07}}], "included_correction_for_periodic_images_eV": 0.07, "near_atoms_angstrom": {"Al182": [-0.97, 0.73, -1.25], "O273": [-1.96, 0.43, 0.32], "Hf9": [-1.28, -1.12, 1.4], "O117": [0.56, -0.48, 2.1], "Hf2": [2.04, 0.27, 0.85], "O239": [0.4, 0.94, -2.45], "O144": [-0.84, -2.56, -0.01], "O280": [1.78, 2.1, 0.01], "O209": [-1.68, -0.67, -2.14], "O259": [0.81, -1.85, -1.97], "Al176": [1.65, -0.33, -2.35], "Al173": [-0.89, -2.19, -1.74], "O126": [-0.61, 2.44, 1.75], "O225": [-1.66, 2.34, -1.15], "O148": [2.88, 0.12, -1.18], "O132": [2.89, -1.95, 0.08], "Hf4": [-2.44, 2.33, 1.0], "O93": [-1.81, 0.1, 3.05], "O109": [1.65, 1.77, 2.62], "O103": [-0.62, -2.77, 2.66], "Al199": [2.07, -2.99, -1.41], "O213": [-3.65, -1.49, -0.7], "O121": [-3.0, -2.19, 1.91], "O124": [3.71, 0.23, 1.92], "Al166": [4.22, -1.21, -1.11], "O256": [1.92, -0.72, -4.07], "O279": [3.33, -2.19, -2.41], "Al186": [-4.59, 0.0, -0.93], "O281": [-4.48, 1.65, -0.35], "Al164": [-4.22, -2.54, -2.01], "Hf5": [-4.78, -2.33, 1.0], "O135": [5.42, -0.55, 0.22], "O275": [5.52, -0.2, -2.23], "O276": [5.46, -2.69, -1.16], "Al168": [4.26, -3.04, -3.6], "O285": [3.36, -3.98, -4.83], "O150": [5.22, -1.83, -4.46], "O208": [4.85, -4.58, -2.96], "Al156": [5.53, -4.64, -1.17]}}, "change of HSE06's formation energy in a cell of twice the area, eV": 0.02, "higher_forms_without_the_electronic_search": {"HSE06": [{"eV_higher": 0.09, "net_spin_moment_mu_B": 1, "new_bonds_angstrom": {"Hf5–O276": 2.37, "Hf18–O127": 2.65, "Al182–O273": 1.86}, "broken_bonds_angstrom": {"Hf5–O98": 3.16, "Hf18–O117": 3.1, "Al168–O276": 2.77, "Al176–O279": 2.58, "Al186–O273": 2.91}}], "r²SCAN": [{"eV_higher": 0.12, "net_spin_moment_mu_B": 1, "new_bonds_angstrom": {"Hf5–O276": 2.36, "Hf18–O127": 2.69, "Al182–O273": 1.86}, "broken_bonds_angstrom": {"Hf5–O98": 3.17, "Hf18–O117": 3.08, "Al168–O276": 2.78, "Al176–O279": 2.58, "Al186–O273": 2.89}}]}}, {"charge": "0", "formation_energy_eV": {"HSE06": 6.36, "HISS": 6.86, "r²SCAN": 6.67}, "in_HSE06": {"net_spin_moment_mu_B": 0, "atoms": [{"atom": "Al182", "bonds_angstrom": {"O225": 1.792, "O239": 1.823, "O209": 1.849}, "bond_angles_degrees": [96.3, 108.5, 109.3], "iao_charge": 0.73, "iao_charge_in_the_clean_stack": 1.31}, {"atom": "Hf2", "bonds_angstrom": {"O124": 2.007, "O280": 2.013, "O117": 2.102, "O148": 2.204, "O109": 2.294, "O132": 2.735}, "iao_charge": 1.57, "iao_charge_in_the_clean_stack": 1.68}, {"atom": "Hf9", "bonds_angstrom": {"O144": 2.066, "O273": 2.091, "O117": 2.1, "O121": 2.14, "O93": 2.141, "O103": 2.26}, "iao_charge": 1.42, "iao_charge_in_the_clean_stack": 1.57}], "distances_across_the_defect_angstrom": {"Al182–Hf9": 3.08, "Al182–Hf2": 3.36, "Hf2–Hf9": 3.53}, "largest_move_of_a_host_atom_angstrom": {"within 5 Å": 0.23, "beyond": 0.1}, "localised_orbitals": [{"eV": 2.76, "spin": "both", "filling": 1.0, "share_on_the_near_atoms": 0.91, "largest_shares": {"Al182": 0.35, "Hf9": 0.14, "Hf2": 0.12}}, {"eV": 6.08, "spin": "both", "filling": 0.0, "share_on_the_near_atoms": 0.39, "largest_shares": {"Hf2": 0.16, "Hf9": 0.06, "Hf49": 0.03, "O117": 0.03}}], "included_correction_for_periodic_images_eV": 0.0, "near_atoms_angstrom": {"Al182": [-0.72, 0.65, -1.2], "Hf9": [-1.29, -1.02, 1.32], "Hf2": [1.93, 0.33, 0.83], "O117": [0.55, -0.51, 2.18], "O144": [-0.86, -2.56, 0.01], "O239": [0.52, 0.86, -2.51], "O280": [1.71, 2.14, -0.01], "O209": [-1.72, -0.64, -2.07], "O273": [-2.73, 0.22, 0.46], "O259": [0.78, -1.86, -1.96], "Al173": [-0.92, -2.19, -1.72], "O225": [-1.71, 2.14, -1.07], "O126": [-0.67, 2.37, 1.73], "Al176": [1.8, -0.45, -2.4], "O148": [2.91, 0.12, -1.13], "Hf4": [-2.54, 2.23, 1.02], "O109": [1.61, 1.77, 2.59], "O93": [-1.84, 0.15, 3.03], "O132": [2.99, -2.05, 0.02], "O103": [-0.64, -2.75, 2.62], "O124": [3.65, 0.18, 1.85], "O121": [-2.97, -2.19, 1.97]}}, "change of HSE06's formation energy in a cell of twice the area, eV": 0.0, "higher_forms_without_the_electronic_search": {"r²SCAN": [{"eV_higher": 0.35, "net_spin_moment_mu_B": 0, "new_bonds_angstrom": {"Hf5–O276": 2.38, "Hf18–O127": 2.58, "Al182–O273": 1.94, "Al186–O209": 1.77}, "broken_bonds_angstrom": {"Hf5–O98": 3.15, "Hf18–O117": 3.16, "Al168–O276": 2.76, "Al173–O209": 3.27, "Al176–O279": 2.61, "Al186–O273": 2.56}}]}}, {"charge": "−1", "formation_energy_eV": {"HSE06": 11.9, "HISS": 13.16, "r²SCAN": 11.36}, "in_HSE06": {"net_spin_moment_mu_B": 1, "atoms": [{"atom": "Al182", "bonds_angstrom": {"O225": 1.781, "O239": 1.821, "O209": 1.863, "Hf9": 3.005}, "bond_angles_degrees": [85.2, 95.7, 106.3, 107.2, 108.7, 142.2], "iao_charge": 0.71, "iao_charge_in_the_clean_stack": 1.31}, {"atom": "Hf2", "bonds_angstrom": {"O280": 2.015, "O124": 2.027, "O117": 2.131, "O148": 2.22, "O109": 2.284, "O132": 2.815}, "iao_charge": 1.49, "iao_charge_in_the_clean_stack": 1.68}, {"atom": "Hf9", "bonds_angstrom": {"O144": 2.099, "O273": 2.114, "O117": 2.148, "O121": 2.168, "O93": 2.176, "O103": 2.295, "Al182": 3.005}, "iao_charge": 1.27, "iao_charge_in_the_clean_stack": 1.57}], "distances_across_the_defect_angstrom": {"Al182–Hf9": 3.0, "Al182–Hf2": 3.3, "Hf2–Hf9": 3.46}, "largest_move_of_a_host_atom_angstrom": {"within 5 Å": 0.27, "beyond": 0.14}, "hirshfeld_spins": {"Hf9": 0.27, "Hf4": 0.19, "Hf2": 0.16, "O126": 0.05}, "hyperfine_couplings_MHz": [{"atom": "Al182", "isotope": "Al-27", "isotropic": -94.3, "principal_values": [-100.9, -94.0, -87.9]}, {"atom": "Hf2", "isotope": "Hf-177", "isotropic": 46.4, "principal_values": [40.0, 46.3, 53.0]}, {"atom": "Hf9", "isotope": "Hf-177", "isotropic": -30.8, "principal_values": [-41.7, -35.4, -15.4]}, {"atom": "Hf4", "isotope": "Hf-177", "isotropic": 24.6, "principal_values": [18.7, 20.7, 34.5]}], "localised_orbitals": [{"eV": 2.48, "spin": "up", "filling": 1.0, "share_on_the_near_atoms": 0.91, "largest_shares": {"Al182": 0.33, "Hf9": 0.15, "Hf2": 0.12, "O273": 0.06}}, {"eV": 2.72, "spin": "down", "filling": 1.0, "share_on_the_near_atoms": 0.92, "largest_shares": {"Al182": 0.37, "Hf9": 0.15, "Hf2": 0.11}}, {"eV": 4.83, "spin": "up", "filling": 1.0, "share_on_the_near_atoms": 0.85, "largest_shares": {"Hf9": 0.22, "Hf4": 0.14, "Hf2": 0.13, "O126": 0.07}}, {"eV": 6.05, "spin": "down", "filling": 0.0, "share_on_the_near_atoms": 0.45, "largest_shares": {"Hf2": 0.12, "Hf9": 0.09, "Hf4": 0.06, "Hf13": 0.04}}, {"eV": 6.25, "spin": "up", "filling": 0.0, "share_on_the_near_atoms": 0.56, "largest_shares": {"Hf2": 0.21, "Hf9": 0.14, "Hf4": 0.04}}], "included_correction_for_periodic_images_eV": 0.06, "near_atoms_angstrom": {"Al182": [-0.7, 0.63, -1.18], "Hf9": [-1.27, -0.98, 1.29], "Hf2": [1.89, 0.35, 0.84], "O117": [0.58, -0.52, 2.28], "O239": [0.52, 0.85, -2.5], "O280": [1.66, 2.16, -0.01], "O144": [-0.88, -2.59, 0.0], "O209": [-1.72, -0.66, -2.06], "O259": [0.77, -1.9, -2.0], "O273": [-2.87, 0.11, 0.45], "O225": [-1.72, 2.09, -1.09], "Al173": [-0.93, -2.21, -1.72], "Al176": [1.79, -0.47, -2.39], "O148": [2.9, 0.11, -1.12], "O126": [-0.67, 2.6, 1.86], "Hf4": [-2.43, 2.04, 1.02], "O93": [-1.87, 0.26, 2.98], "O109": [1.62, 1.79, 2.59], "O132": [3.01, -2.09, -0.02], "O103": [-0.63, -2.75, 2.62], "O124": [3.64, 0.16, 1.84], "O121": [-2.95, -2.18, 1.97]}}, "change of HSE06's formation energy in a cell of twice the area, eV": 0.0}, {"charge": "−2", "formation_energy_eV": {"HSE06": 17.24, "HISS": 19.26, "r²SCAN": 15.92}, "in_HSE06": {"net_spin_moment_mu_B": 0, "atoms": [{"atom": "Al182", "bonds_angstrom": {"O225": 1.836, "O209": 1.86, "O273": 1.962, "O239": 1.98, "Al173": 2.65}, "iao_charge": 0.82, "iao_charge_in_the_clean_stack": 1.31}, {"atom": "Hf2", "bonds_angstrom": {"O280": 2.007, "O124": 2.089, "O148": 2.142, "O117": 2.199, "O109": 2.359, "O132": 2.719}, "iao_charge": 1.37, "iao_charge_in_the_clean_stack": 1.68}, {"atom": "Hf9", "bonds_angstrom": {"O273": 2.025, "O144": 2.064, "O117": 2.104, "O93": 2.242, "O103": 2.255, "O121": 2.29}, "iao_charge": 1.29, "iao_charge_in_the_clean_stack": 1.57}, {"atom": "Al173", "bonds_angstrom": {"O259": 1.764, "O144": 1.816, "O269": 1.897, "Al182": 2.65}, "bond_angles_degrees": [97.3, 97.6, 102.4, 102.9, 106.8, 141.4], "iao_charge": 0.76, "iao_charge_in_the_clean_stack": 1.32}, {"atom": "O209", "bonds_angstrom": {"Al186": 1.755, "Al160": 1.793, "Al182": 1.86}, "bond_angles_degrees": [102.2, 115.1, 125.5], "iao_charge": -0.93, "iao_charge_in_the_clean_stack": -0.9}, {"atom": "Al176", "bonds_angstrom": {"O259": 1.774, "O239": 1.775, "O148": 1.781, "O256": 1.811}, "bond_angles_degrees": [92.9, 98.0, 111.1, 114.8, 116.4, 120.5], "iao_charge": 1.25, "iao_charge_in_the_clean_stack": 1.31}, {"atom": "O279", "bonds_angstrom": {"Al168": 1.738, "Al199": 1.785, "Al166": 1.897}, "bond_angles_degrees": [100.3, 105.8, 119.6], "iao_charge": -0.91, "iao_charge_in_the_clean_stack": -0.88}, {"atom": "Al186", "bonds_angstrom": {"O209": 1.755, "O275": 1.832, "O281": 1.838, "O213": 1.889, "O135": 1.951}, "iao_charge": 1.25, "iao_charge_in_the_clean_stack": 1.24}], "distances_across_the_defect_angstrom": {"Al182–Hf9": 3.06, "Hf2–Hf9": 3.31, "Al182–Hf2": 3.98}, "new_bonds_angstrom": {"Al153–O255": 2.14, "Al182–O273": 1.96, "Al186–O209": 1.76}, "broken_bonds_angstrom": {"Al173–O209": 3.3, "Al176–O279": 2.57, "Al186–O273": 2.69}, "largest_move_of_a_host_atom_angstrom": {"within 5 Å": 1.72, "beyond": 0.38}, "localised_orbitals": [{"eV": 3.14, "spin": "both", "filling": 1.0, "share_on_the_near_atoms": 0.81, "largest_shares": {"Al173": 0.23, "Al182": 0.21, "Hf9": 0.07, "O273": 0.06}}, {"eV": 4.71, "spin": "both", "filling": 1.0, "share_on_the_near_atoms": 0.82, "largest_shares": {"Hf2": 0.24, "Hf9": 0.17, "Al173": 0.12, "Al182": 0.08}}], "included_correction_for_periodic_images_eV": 0.27, "near_atoms_angstrom": {"Hf9": [-1.04, -1.03, 1.29], "Al182": [-1.42, 0.52, -1.31], "Hf2": [1.95, 0.32, 0.8], "O273": [-2.26, 0.35, 0.45], "O117": [0.68, -0.51, 2.4], "O239": [0.15, 0.87, -2.48], "Al176": [1.43, -0.33, -2.28], "O280": [1.72, 2.15, 0.0], "O144": [-0.77, -2.67, 0.06], "Al173": [-0.96, -2.07, -1.64], "O259": [0.76, -1.96, -2.03], "O148": [2.76, 0.1, -1.17], "O225": [-1.65, 2.31, -0.97], "O126": [-0.6, 2.41, 1.82], "Hf4": [-2.43, 2.29, 1.04], "O93": [-1.75, 0.12, 3.08], "O109": [1.67, 1.8, 2.62], "O132": [3.0, -2.05, 0.0], "O209": [-3.07, 0.41, -2.16], "O103": [-0.56, -2.77, 2.65], "Al199": [2.05, -3.0, -1.44], "O121": [-2.91, -2.19, 1.94], "O213": [-3.72, -1.71, -0.72], "O124": [3.71, 0.12, 1.91], "O256": [1.77, -0.64, -4.03], "Al166": [4.21, -1.19, -1.21], "Al186": [-4.42, 0.0, -1.11], "Al160": [-2.66, -0.41, -3.69], "O279": [3.22, -2.18, -2.5], "O269": [-1.51, -3.55, -2.69], "O281": [-4.61, 1.64, -0.3], "O135": [5.49, -0.63, 0.15], "O275": [5.42, -0.18, -2.25], "Al168": [4.39, -3.11, -3.38]}}, "change of HSE06's formation energy in a cell of twice the area, eV": 0.1, "higher_forms_without_the_electronic_search": {"r²SCAN": [{"eV_higher": 0.09, "net_spin_moment_mu_B": 0, "new_bonds_angstrom": {"Al182–O273": 1.97, "Al186–O209": 1.76}, "broken_bonds_angstrom": {"Al173–O209": 3.3, "Al176–O279": 2.56, "Al186–O273": 2.67}}, {"eV_higher": 0.29, "net_spin_moment_mu_B": 0, "new_bonds_angstrom": {"Hf4–O93": 2.27}}]}}], "to_add_to_HSE06's_formation_energies_eV": {"with O from orthorhombic HfO₂ that is in equilibrium with the element Hf": -5.42}, "agreement_of_the_functionals": {"formation_energies_of_one_sign": "5 of 5"}, "levels_in_a_second_code_eV": {"about": "Single points in VASP 6.6.1, at 600 eV in r²SCAN and 450 eV in HSE06, on the same structures, in the lowest of the spins tried and with no test of where the charge lies, with the same correction, and lined up with our DFT code's band edges by the middle of the clean cell's gap.", "r²SCAN": {"+2/+1": 3.77, "+2/0": 3.46, "+1/0": 3.14, "0/−1": 4.68, "0/−2": 4.62, "−1/−2": 4.57}}, "run_times": ["r²SCAN relaxation in our DFT code, 15 runs (284 to 285 atoms): 126 to 1,636 s each on 16 vCPUs (AMD EPYC, AMD EPYC 9755, Intel Xeon).", "search of the defect's forms with the learned potential PET-MAD, 2 runs (284 atoms): 224 to 420 s each on 16 vCPUs (AMD EPYC, Intel Xeon).", "r²SCAN single point with a search for lower states in our DFT code, 6 runs (284 to 285 atoms): 285 to 1,386 s each on 16 vCPUs (AMD EPYC, Intel Xeon, Intel Xeon 6975P-C).", "r²SCAN rough single points on the proposed forms in our DFT code, 4 runs (284 atoms): 119 to 361 s each on 16 vCPUs (AMD EPYC, Intel Xeon, Intel Xeon 6975P-C).", "relaxations with a learned potential, and not DFT, 10 runs (284 atoms): 6 to 19 s each on one shared H100.", "HSE06 relaxation in our DFT code, 9 runs (284 to 285 atoms): 345 to 2,247 s each on 32 vCPUs (AMD EPYC, Intel Xeon).", "HSE06 single point with a search for lower states in our DFT code (285 atoms): 61 s on one H200.", "HSE06 single point with a search for lower states in our DFT code, 11 runs (284 atoms): 56 to 212 s each on one H100.", "HISS single point with a search for lower states in our DFT code, 5 runs (284 atoms): 69 to 131 s each on one H100.", "HISS single point with a search for lower states in our DFT code (285 atoms): 80 s on one H200.", "TASK single point with a search for lower states in our DFT code, 5 runs (284 atoms): 19 to 34 s each on one H100.", "TASK single point with a search for lower states in our DFT code (285 atoms): 379 s on 16 vCPUs (AMD EPYC).", "r²SCAN relaxation in our DFT code (285 atoms): 13 s on one H100.", "HSE06 relaxation in our DFT code, 6 runs (569 to 570 atoms): 36 to 136 s each on one H100."]}